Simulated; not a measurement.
{"formula": "C14H18O2", "space_group": "P-1", "property": "relaxed structure and formation energy", "method": {"name": "r²SCAN+rVV10", "program": "dft", "known_error": "On molecular and organic crystals with hydrogen in our tests, none with a Hubbard U, it put 14 formation energies 0.1 eV per atom below their measured enthalpies, and made volumes 5% too small, on average. Its competing phases and elements may have used any of our builds. Put on one zero, their energies agreed within 0.13 meV per atom in nine of ten, but about one magnetic run in fifty ended in another state."}, "notes": ["The hull is built from a list of measured and predicted phases of these elements, in the same method. Most of those were relaxed by a learned potential and then loosely by DFT, which in a few left the potential's cell as it was.", "The formation energy leaves out zero-point energy, which matters with so much hydrogen.", "The cohesive energy is relative to free atoms, and not to free molecules.", "An organic compound can lie far above the hull and still keep, since its bonds change only over high barriers.", "The groups are judged by their atoms' distances, and leave out bonds to metals.", "A label such as C1 counts that element's sites, in the structure's order.", "The formation energy is relative to graphite, H₂ molecules and O₂ molecules.", "Our list of phases has no other structure of this formula, so none was compared.", "In a crystal of molecules, the gap in r²SCAN+rVV10 was typically 35 to 45% narrower than by G₀W₀ in our tests."], "structure": {"cell": {"a": 6.433, "b": 8.248, "c": 11.695, "alpha": 101.41, "beta": 97.14, "gamma": 111.36}, "sites": [["C", "2i", 0.0053, 0.3135, 0.2222], ["C", "2i", 0.0155, 0.2473, 0.9758], ["C", "2i", 0.1204, 0.1966, 0.2548], ["C", "2i", 0.1639, 0.8409, 0.5133], ["C", "2i", 0.18, 0.8393, 0.9941], ["C", "2i", 0.17, 0.4686, 0.1818], ["C", "2i", 0.2184, 0.7952, 0.8704], ["C", "2i", 0.2177, 0.3981, 0.0603], ["C", "2i", 0.2419, 0.7927, 0.4003], ["C", "2i", 0.3475, 0.2573, 0.2933], ["C", "2i", 0.3511, 0.6582, 0.3977], ["C", "2i", 0.3944, 0.5745, 0.2775], ["C", "2i", 0.4303, 0.2802, 0.7649], ["C", "2i", 0.4996, 0.4447, 0.309], ["H", "2i", 0.0114, 0.2578, 0.4988], ["H", "2i", 0.0155, 0.0569, 0.2495], ["H", "2i", 0.0417, 0.6285, 0.6972], ["H", "2i", 0.0309, 0.2084, 0.8841], ["H", "2i", 0.088, 0.5615, 0.1709], ["H", "2i", 0.1616, 0.9746, 0.5264], ["H", "2i", 0.2518, 0.5554, 0.439], ["H", "2i", 0.2667, 0.8318, 0.5913], ["H", "2i", 0.3191, 0.9461, 0.0619], ["H", "2i", 0.279, 0.5101, 0.0189], ["H", "2i", 0.3122, 0.9193, 0.8459], ["H", "2i", 0.3283, 0.7199, 0.8664], ["H", "2i", 0.2751, 0.206, 0.6953], ["H", "2i", 0.3587, 0.3531, 0.0718], ["H", "2i", 0.3809, 0.3408, 0.8428], ["H", "2i", 0.4237, 0.1675, 0.3165], ["H", "2i", 0.5158, 0.7297, 0.4623], ["H", "2i", 0.4975, 0.8127, 0.2118], ["O", "2i", 0.2165, 0.8591, 0.3183], ["O", "2i", 0.2951, 0.4997, 0.6477]], "relaxed_in": "r²SCAN+rVV10", "before_relaxation": {"source": "a measured one from the Crystallography Open Database", "space_group": "P-1", "cell": {"a": 6.608, "b": 8.373, "c": 12.307, "alpha": 100.77, "beta": 98.24, "gamma": 111.59}, "sites": [["C", "2i", 0.0049, 0.3093, 0.2139], ["C", "2i", 0.0312, 0.2551, 0.9831], ["C", "2i", 0.1121, 0.1928, 0.2489], ["C", "2i", 0.1594, 0.8164, 0.5014], ["C", "2i", 0.1615, 0.8289, 0.9954], ["C", "2i", 0.174, 0.4642, 0.1816], ["C", "2i", 0.209, 0.7936, 0.8809], ["C", "2i", 0.2285, 0.3968, 0.069], ["C", "2i", 0.2333, 0.7717, 0.3946], ["C", "2i", 0.3282, 0.2494, 0.2904], ["C", "2i", 0.3394, 0.6398, 0.3908], ["C", "2i", 0.3882, 0.5644, 0.2782], ["C", "2i", 0.4348, 0.2869, 0.7546], ["C", "2i", 0.4824, 0.4313, 0.3059], ["H", "2i", 0.009, 0.28, 0.504], ["H", "2i", 0.018, 0.066, 0.238], ["H", "2i", 0.041, 0.641, 0.72], ["H", "2i", 0.057, 0.23, 0.903], ["H", "2i", 0.106, 0.545, 0.168], ["H", "2i", 0.136, 0.925, 0.508], ["H", "2i", 0.239, 0.546, 0.419], ["H", "2i", 0.252, 0.829, 0.565], ["H", "2i", 0.277, 0.916, 0.056], ["H", "2i", 0.287, 0.5, 0.04], ["H", "2i", 0.291, 0.898, 0.861], ["H", "2i", 0.294, 0.721, 0.882], ["H", "2i", 0.307, 0.212, 0.696], ["H", "2i", 0.348, 0.346, 0.081], ["H", "2i", 0.378, 0.34, 0.815], ["H", "2i", 0.394, 0.175, 0.315], ["H", "2i", 0.483, 0.701, 0.451], ["H", "2i", 0.498, 0.789, 0.217], ["O", "2i", 0.2073, 0.8383, 0.3175], ["O", "2i", 0.3175, 0.5212, 0.6542]]}}, "values": {"formation_energy_eV_per_atom": -0.162, "energy_above_hull_meV_per_atom": 159, "cohesive_energy_eV_per_atom": 4.74, "band_gap_eV": 2.99, "gap_is_direct": true, "least_direct_gap_eV": 2.99, "density_g_per_cm3": 1.31, "volume_Å3_per_atom": 8.14, "magnetic_order": "none", "covalent_groups_of_non_metals_per_formula_unit": {"C14H18O2": 1}, "dimensions_of_bonding": 0, "is_polar": false, "nearest_neighbours_Å": {"C–H": 1.08, "C–O": 1.22, "C–C": 1.33}, "neighbours": {"C1 and C6": "1 H at 1.09 to 1.10 Å and 3 C at 1.49 to 1.55 Å", "C2 and C5": "1 H at 1.09 Å and 2 C (1 at 1.33 and 1 at 1.49 Å) (C–C–C 123 to 124°)", "C3 and C10": "1 H at 1.08 to 1.09 Å and 2 C at 1.34 to 1.49 Å (C–C–C 122 to 123°)", "C4 and C13": "3 H at 1.09 to 1.10 Å and 1 C at 1.50 to 1.53 Å", "C7, C8 and C11": "2 H at 1.10 Å (103 to 105° apart) and 2 C at 1.49 to 1.54 Å (C–C–C 112 to 118°)", "C9 and C14": "1 O at 1.22 to 1.23 Å and 2 C at 1.46 to 1.54 Å", "C12": "4 C (1 at 1.53, 2 at 1.54 and 1 at 1.55 Å)", "H1, H2, H3, H4, H5, H6, H7, H8, H9, H10, H11, H12, H13, H14, H15, H16, H17 and H18": "1 C at 1.08 to 1.10 Å", "O1 and O2": "1 C at 1.22 to 1.23 Å"}, "lowest_mixture_of_other_formulas": [{"formula": "CH4", "space_group": "I-43m", "share_of_atoms": 0.515, "formation_energy_eV_per_atom": -0.258, "structure_is_from": "the Materials Project"}, {"formula": "C", "share_of_atoms": 0.309}, {"formula": "H2O", "space_group": "R-3", "share_of_atoms": 0.176, "formation_energy_eV_per_atom": -1.067, "structure_is_from": "the Materials Project"}], "energy_above_that_mixture_meV_per_atom": 159}, "measured": ["Measured at an unlisted temperature: a = 6.608 Å, b = 8.373 Å, c = 12.307 Å, α = 100.77°, β = 98.24° and γ = 111.59° (Journal of Organic Chemistry, 2005; COD 4020047). The relaxed volume is 8.6% smaller. In the measured cell, the relaxed fractional coordinates put every atom but H within 0.22 Å of its measured place, and every H within 0.40 Å. A measured place of H is often rough, above all where it was found with X-rays, which hardly see H and put it too near the atom that it is bonded to."], "notes_on_the_results": {"notes": ["DFT reaches this structure both by itself and after a learned potential has taken the relaxation's first steps. No distortion of lower symmetry was looked for, except any that an order of spins or orbitals brings, so the crystal may be unstable against one.", "Its volume ends 9% smaller than in the measured structure from which it began. The calculation leaves out thermal and zero-point expansion.", "The strongest bonds, judged by their lengths, form separate C₁₄H₁₈O₂ groups, and the shortest contact between those is H–H at 2.14 Å. Between atoms other than H it is C–O at 3.16 Å.", "No moments survive from a start with parallel spins.", "The band gap is direct, at the zone-boundary point k = (0, 0.5, −0.5). The conduction bands are as low at Γ, to within 0.01 eV. Here k is in the reciprocal axes of the conventional cell."]}, "run_times": {"relaxation_and_ground_state": ["The learned potential PET-MAD, first guess at the structure, which DFT may not use (68 atoms): 55 s on 4 vCPUs (AMD EPYC).", "r²SCAN+rVV10 single point, 2 runs (68 atoms, 18 k-points, spin-polarised): 9 to 15 s each on 16 vCPUs (AMD EPYC).", "r²SCAN+rVV10 relaxation, 4 runs (68 atoms): from 13 s (24 k-points, 2 steps) to 31 s (18 k-points, 15 steps) on 16 vCPUs (AMD EPYC), summing to 93 s.", "r²SCAN+rVV10 single point with band energies, 3 runs (68 atoms, 24 k-points): from 12 s (bands at 15 k-points) to 38 s (bands at 109 k-points) on 16 vCPUs, summing to 66 s.", "Together these used 52 vCPU-minutes."]}}